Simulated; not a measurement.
{"conductor": "TaAs (TaAs type)", "space_group": "I4_1md (109)", "shape": "a free-standing (100) film", "atoms_in_the_bare_cut's_repeat": "Ta14As14", "nominal_thickness_nm_at_r²SCAN's_lattice": 1.21, "series": ["The (100) films of TaAs (TaAs type)", "Conductors' bare films of about 1.15 nm in thickness"], "about": "The ballistic conductance counts the channels that are open along the current, with the atoms at rest. It's the most that this perfect periodic structure could pass, with ideal contacts, and isn't a resistivity: a real line conducts far less once it's longer than a mean free path, and roughness can scatter its surface's states most.", "method": "Plane-wave PAW DFT in VASP, in r²SCAN, PBEsol, RPBE and PBEsol+SOC, at 450 eV, with the datasets As and Ta_pv, about 15 Å of vacuum and no dipole correction. The structure is r²SCAN's, and in PBEsol and RPBE it's scaled evenly to that method's own bulk volume, without being relaxed again. PBEsol+SOC adds spin–orbit coupling to PBEsol's converged potential, without further self-consistency. The self-consistent run, which gives the work function, has a Gaussian smearing of 0.06 eV, and k-points that span 60 Å or more. In its fixed potential we took the bands and their slopes at 85 k-points in r²SCAN. Our own script then continued each level linearly across its cell of that mesh, found the chemical potential at 300 K, and averaged the number of open channels over the electrons' energies. The bulk's values are calculated likewise, along the same direction, with our tests' finer mesh and shorter step, which may still leave them a few per cent too high. The nominal thickness is that of a layer that holds the conductor's atoms at the bulk's mean volume for an atom. The excess energy is at 0 K, over as much of the bulk crystal as its atoms make. 1 fΩ m² is 10⁻¹⁵ Ω m², and one quantum is 77.5 µS.", "structure_found_by": "It's a flat cut through the crystal. It keeps r²SCAN's bulk lattice along its plane, in the shortest repeat. PBEsol relaxed all its atoms, both as cut and from a shaken start with no symmetry. The shaken one ended no lower, to within 9 meV, so r²SCAN then relaxed the other. Longer repeats and other packings weren't searched, so it needn't be the lowest form, and a real film might reconstruct or break up. r²SCAN's relaxation has 0.1 eV of smearing, and k-points that span 40 Å or more. With those it also tried a start with parallel moments and one with mixed signs. The cell is 0.010 eV lower with moments, so it was relaxed again with them, and the other methods start from those. Each method's final run also started from larger moments, whose state is taken, with no further relaxation, if it's over 3 meV lower. Another magnetic order may be lower still.", "tests": "Our sums gave free electrons' exact conductance within 1% in one, two and three dimensions, but they can miscount at a node or a small gap, usually upwards, unless the mesh there is very fine. Several metals' bulk conductances are within about 1% of those that a second code, our DFT code, gave by another method, and CoSi's and CuAl2's within 3%. A finer mesh moved most tested bulks' by at most about 1%. In seven films, of Cu, Ru, Mo, NiAl, MoP, CoSi and NbAs, a cutoff of 600 eV, 5 Å more vacuum, denser k-points or a finer mesh for the bands moved r²SCAN's conductance by at most 1.1%, its excess energy by 0.4% and its work function by 0.03 eV (0.7%). ", "lab_check": "The conductance hasn't been checked against measurements. The work functions missed our check, on 24 clean faces of ten elements, in films of 1.5 nm or more, against Derry, Kern and Worth's recommended values (as arXiv:1902.07811 quotes them). On average r²SCAN's were 0.28 eV (5.9%) off, PBEsol's 0.20 eV (4.2%) and RPBE's 0.41 eV (8.7%), mostly too low, where our mark was 5%. Their changes between faces were 38 to 43% off, against a mark of 35%, though about 89% had the right sign.", "doubts": ["Some of these results are doubtful; see the notes after them."], "results": {"r²SCAN": {"ballistic_conductance_along": {"[010]": {"in_quanta_of_2e2_over_h_per_nm_of_width": 2.68, "per_area_of_the_cross_section_per_fOhm_m2": 0.172, "the_bulk's_per_fOhm_m2": 0.0381, "over_the_bulk's": 4.53, "quanta_with_the_chemical_potential_shifted_by_eV": {"-0.2": 3.7, "-0.1": 3.55, "+0.1": 2.36, "+0.2": 2.65}, "percent_in_the_up_spin": 57, "conductivity_over_the_bulk's_if_all_states_had_one_lifetime": 2.65}, "[001]": {"in_quanta_of_2e2_over_h_per_nm_of_width": 1.59, "per_area_of_the_cross_section_per_fOhm_m2": 0.102, "the_bulk's_per_fOhm_m2": 0.0186, "over_the_bulk's": 5.5, "quanta_with_the_chemical_potential_shifted_by_eV": {"-0.2": 2.19, "-0.1": 2.37, "+0.1": 0.965, "+0.2": 1.35}, "percent_in_the_up_spin": 51, "conductivity_over_the_bulk's_if_all_states_had_one_lifetime": 3.32}}, "density_of_states_at_the_chemical_potential_per_eV_and_atom_of_the_conductor": 0.257, "the_bulk's_density_of_states": 0.0314, "work_function_eV": 4.77, "excess_energy_eV_per_atom": 0.434, "excess_energy_per_nominal_surface_J_m2": 2.41, "moments_in_the_atoms'_spheres_muB": {"least": -0.06, "most": 0.14, "sum": 0.26}}, "PBEsol": {"lengths_scaled_by": 0.994, "ballistic_conductance_along": {"[010]": {"in_quanta_of_2e2_over_h_per_nm_of_width": 3.45, "per_area_of_the_cross_section_per_fOhm_m2": 0.223, "the_bulk's_per_fOhm_m2": 0.0376, "over_the_bulk's": 5.94, "quanta_with_the_chemical_potential_shifted_by_eV": {"-0.2": 3.95, "-0.1": 3.29, "+0.1": 2.5, "+0.2": 2.66}, "conductivity_over_the_bulk's_if_all_states_had_one_lifetime": 2.81}, "[001]": {"in_quanta_of_2e2_over_h_per_nm_of_width": 1.98, "per_area_of_the_cross_section_per_fOhm_m2": 0.128, "the_bulk's_per_fOhm_m2": 0.0192, "over_the_bulk's": 6.68, "quanta_with_the_chemical_potential_shifted_by_eV": {"-0.2": 2.39, "-0.1": 2.34, "+0.1": 1.34, "+0.2": 1.7}, "conductivity_over_the_bulk's_if_all_states_had_one_lifetime": 3.8}}, "density_of_states_at_the_chemical_potential_per_eV_and_atom_of_the_conductor": 0.469, "the_bulk's_density_of_states": 0.0321, "work_function_eV": 4.74, "excess_energy_eV_per_atom": 0.457, "excess_energy_per_nominal_surface_J_m2": 2.57, "moments_in_the_atoms'_spheres_muB": "none"}, "RPBE": {"lengths_scaled_by": 1.0099, "ballistic_conductance_along": {"[010]": {"in_quanta_of_2e2_over_h_per_nm_of_width": 2.94, "per_area_of_the_cross_section_per_fOhm_m2": 0.187, "the_bulk's_per_fOhm_m2": 0.0378, "over_the_bulk's": 4.96, "quanta_with_the_chemical_potential_shifted_by_eV": {"-0.2": 3.58, "-0.1": 3.31, "+0.1": 2.41, "+0.2": 2.68}, "percent_in_the_up_spin": 51, "conductivity_over_the_bulk's_if_all_states_had_one_lifetime": 2.6}, "[001]": {"in_quanta_of_2e2_over_h_per_nm_of_width": 1.75, "per_area_of_the_cross_section_per_fOhm_m2": 0.111, "the_bulk's_per_fOhm_m2": 0.0192, "over_the_bulk's": 5.79, "quanta_with_the_chemical_potential_shifted_by_eV": {"-0.2": 2.14, "-0.1": 2.38, "+0.1": 1.14, "+0.2": 1.63}, "percent_in_the_up_spin": 50, "conductivity_over_the_bulk's_if_all_states_had_one_lifetime": 3.44}}, "density_of_states_at_the_chemical_potential_per_eV_and_atom_of_the_conductor": 0.377, "the_bulk's_density_of_states": 0.0355, "work_function_eV": 4.55, "excess_energy_eV_per_atom": 0.374, "excess_energy_per_nominal_surface_J_m2": 2.04, "moments_in_the_atoms'_spheres_muB": {"least": -0.02, "most": 0.07, "sum": 0.16}}, "PBEsol+SOC": {"lengths_scaled_by": 0.994, "ballistic_conductance_along": {"[010]": {"in_quanta_of_2e2_over_h_per_nm_of_width": 3.07, "per_area_of_the_cross_section_per_fOhm_m2": 0.199, "the_bulk's_per_fOhm_m2": 0.0291, "over_the_bulk's": 6.84, "quanta_with_the_chemical_potential_shifted_by_eV": {"-0.2": 3.04, "-0.1": 3.02, "+0.1": 2.12, "+0.2": 2.03}, "conductivity_over_the_bulk's_if_all_states_had_one_lifetime": 3.51}, "[001]": {"in_quanta_of_2e2_over_h_per_nm_of_width": 1.57, "per_area_of_the_cross_section_per_fOhm_m2": 0.102, "the_bulk's_per_fOhm_m2": 0.0182, "over_the_bulk's": 5.59, "quanta_with_the_chemical_potential_shifted_by_eV": {"-0.2": 1.92, "-0.1": 1.98, "+0.1": 1.33, "+0.2": 1.62}, "conductivity_over_the_bulk's_if_all_states_had_one_lifetime": 3.04}}, "density_of_states_at_the_chemical_potential_per_eV_and_atom_of_the_conductor": 0.486, "the_bulk's_density_of_states": 0.038}}, "agreement_on_the_conductance_per_area": {"[010]": {"range_across_methods_as_percent_of_their_mean": 26, "it_is": "above the bulk's in every method"}, "[001]": {"range_across_methods_as_percent_of_their_mean": 24, "it_is": "above the bulk's in every method"}}, "inside_the_film": {"about": "In r²SCAN. The shares of the conductance along [010] weigh each state by its projections on the atoms' spheres, which favour d orbitals.", "layers": 7, "spacings_of_the_top_layers_in_the_bulk_and_here_A": [[1.722, 1.689], [1.722, 1.758], [1.722, 1.726]], "percent_of_the_conductance_by_layer_from_the_top": [["Ta2As2", 17.6], ["Ta2As2", 13.2], ["Ta2As2", 14.6], ["Ta2As2", 9.1], ["Ta2As2", 14.6], ["Ta2As2", 13.2], ["Ta2As2", 17.6]]}, "structure_in_r²SCAN": {"repeat_A": [[3.4446, 0.0, 0.0], [0.0, 11.7187, 0.0]], "currents'_directions": {"[010]": [1.0, 0.0, 0.0], "[001]": [0.0, -1.0, 0.0]}, "atoms_A": [["As", 1.722, 3.943, 7.426], ["As", 0.0, 7.0, 7.355], ["Ta", 1.722, 8.967, 7.602], ["Ta", 0.0, -0.463, 7.523], ["As", 0.0, 9.709, 9.394], ["As", 1.722, 0.94, 9.046], ["Ta", 0.0, 3.013, 9.158], ["Ta", 1.722, 5.883, 9.065], ["As", 1.722, 3.951, 10.892], ["As", 0.0, 6.789, 10.891], ["Ta", 1.722, 8.738, 11.013], ["Ta", 0.0, 0.076, 10.901], ["As", 0.0, 9.829, 12.65], ["As", 1.722, 1.034, 12.65], ["Ta", 0.0, 2.995, 12.65], ["Ta", 1.722, 5.878, 12.65], ["As", 1.722, 3.951, 14.408], ["As", 0.0, 6.789, 14.409], ["Ta", 1.722, 8.738, 14.287], ["Ta", 0.0, 0.076, 14.399], ["As", 0.0, 9.709, 15.906], ["As", 1.722, 0.94, 16.254], ["Ta", 0.0, 3.013, 16.142], ["Ta", 1.722, 5.883, 16.235], ["As", 1.722, 3.943, 17.874], ["As", 0.0, 7.0, 17.945], ["Ta", 1.722, 8.967, 17.698], ["Ta", 0.0, -0.463, 17.777]], "their_moments_muB": [0.0, -0.01, -0.06, 0.14, 0.0, 0.0, 0.0, 0.01, 0.0, 0.0, 0.04, 0.0, 0.0, 0.0, 0.0, 0.0, 0.0, 0.0, 0.04, 0.0, 0.0, 0.0, 0.0, 0.01, 0.0, -0.01, -0.06, 0.14]}, "notes_on_the_results": {"doubts": ["It has moments in r²SCAN, unlike the bulk in these runs. r²SCAN tends to overestimate a metal's moments, so they may be too large or spurious.", "The methods differ by over half on the largest moment, which is part of their spread."]}, "run_times": ["r²SCAN relaxation of a bulk crystal, in VASP, 2 runs (4 atoms): 40 to 210 s each on 16 vCPUs (AMD EPYC, Intel Xeon).", "r²SCAN bands of a bulk crystal, in VASP (4 atoms): 4,502 s on 32 vCPUs (Intel Xeon).", "PBEsol relaxation of a bulk crystal, in VASP, 2 runs (4 atoms): 20 to 116 s each on 16 vCPUs (AMD EPYC).", "PBEsol bands of a bulk crystal, in VASP (4 atoms): 2,964 s on 32 vCPUs (AMD EPYC).", "RPBE relaxation of a bulk crystal, in VASP, 2 runs (4 atoms): 23 to 119 s each on 16 vCPUs (AMD EPYC).", "RPBE bands of a bulk crystal, in VASP (4 atoms): 3,345 s on 32 vCPUs (AMD EPYC).", "PBEsol bands with spin–orbit coupling of a bulk crystal, in VASP (4 atoms): 20,873 s on 32 vCPUs (Intel Xeon).", "PBEsol relaxation of a film, in VASP, 2 runs (28 atoms): 964 to 2,365 s each on 32 vCPUs (AMD EPYC, Intel Xeon).", "r²SCAN relaxation of a film, in VASP, 2 runs (28 atoms): 1,589 to 2,299 s each on 32 vCPUs (AMD EPYC).", "r²SCAN single point of a film, in VASP, 3 runs (28 atoms): 759 to 2,767 s each on 32 vCPUs (AMD EPYC, Intel Xeon).", "r²SCAN bands of a film, in VASP (28 atoms): 7,418 s on 32 vCPUs (AMD EPYC).", "r²SCAN single point of a bulk crystal, in VASP (4 atoms): 259 s on 16 vCPUs (Intel Xeon).", "PBEsol bands of a film, in VASP (28 atoms): 4,776 s on 32 vCPUs (AMD EPYC).", "PBEsol single point of a film, in VASP (28 atoms): 1,691 s on 32 vCPUs (AMD EPYC).", "PBEsol single point of a bulk crystal, in VASP (4 atoms): 90 s on 16 vCPUs (Intel Xeon).", "RPBE bands of a film, in VASP (28 atoms): 3,918 s on 32 vCPUs (AMD EPYC).", "RPBE single point of a film, in VASP (28 atoms): 724 s on 32 vCPUs (AMD EPYC).", "RPBE single point of a bulk crystal, in VASP (4 atoms): 109 s on 16 vCPUs (AMD EPYC).", "PBEsol bands with spin–orbit coupling of a film, in VASP (28 atoms): 5,629 s on 32 vCPUs (Intel Xeon)."]}